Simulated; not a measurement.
{"formula": "Cu3Cr4Te8", "space_group": "Imm2", "property": "plasma frequency and Fermi velocity", "method": {"name": "r²SCAN", "program": "The DFT code and BoltzTraP2 26.3.1", "known_error": "In our tests on 28 metals, its plasma frequencies missed the measured ones by 13% in the median and were mostly too high, most of all in the magnets Fe and FeSn, at 1.7 and 2.6 times the measured."}, "notes": ["BoltzTraP2 interpolated the bands from 95 irreducible k-points. The sums over the Fermi surface are at 300 K, without spin–orbit coupling. The plasma frequency is Drude's, unscreened. All electrons are taken to have one mean free path λ, which isn't calculated. Correlations that make electrons heavier are left out.", "These are the figures of the magnetic order that is given, and can change much with that order.", "The remaining notes are on the crystal's structure and ground state.", "r²SCAN can give a metal moments that are too large, or that the real one lacks, and can choose the wrong order."], "values": {"plasma_frequency_eV": 2.16, "rms_fermi_velocity_1e5_m_per_s": 4.49, "resistivity_times_mean_free_path_1e-16_ohm_m2": 48.0, "lowest_plasma_frequency_eV": 2.1, "highest_plasma_frequency_eV": 2.27, "resistivity_times_mean_free_path_along_best_axis_1e-16_ohm_m2": 44.1, "resistivity_times_mean_free_path_along_worst_axis_1e-16_ohm_m2": 50.6, "spin_polarisation_of_current_percent": 34}, "structure": {"cell": {"a": 8.043, "b": 8.063, "c": 11.248}, "sites": [["Cu", "2a", 0, 0, 0], ["Cu", "2a", 0, 0, 0.2275], ["Cu", "2b", 0, 0.5, 0.2521], ["Cr", "4c", 0.2562, 0, 0.3801], ["Cr", "4d", 0, 0.241, 0.6296], ["Te", "4c", 0.2367, 0, 0.622], ["Te", "4c", 0.277, 0, 0.1232], ["Te", "4d", 0, 0.2392, 0.3833], ["Te", "4d", 0, 0.2646, 0.8714]], "relaxed_in": "r²SCAN", "starting_structure": "a calculated one from the Materials Project"}, "ground_state": {"method": "r²SCAN", "program": "dft", "energy_above_hull_meV_per_atom": 12, "magnetic_order": "ferromagnetic"}, "notes_on_the_results": {"notes": ["The plasma frequency is 2.27 eV along a, 2.12 along b and 2.10 along c, with a root mean square of 2.16.", "The resistivity times λ is 44.1 × 10⁻¹⁶ Ω m² along a, 49.9 along c and 50.6 along b, with a harmonic mean of 48.0.", "The mean plasma frequency is 1.77 eV for the majority spin and 1.24 eV for the minority spin, which add in squares. In these sums the two spins have 0.15 and 0.07 states per eV and atom, with root-mean-square velocities of 4.47 and 4.52 × 10⁵ m/s. With one relaxation time, the current's spin polarisation is 34%, in favour of the majority spin."]}, "run_times": {"this_property": ["r²SCAN single point with band energies, 3 runs (15 atoms, 6×6×6 k-mesh, spin-polarised): from 28 s (bands at 38 k-points) to 2.4 min (bands at 320 k-points) on 16 vCPUs, summing to 4.0 min.", "BoltzTraP2, band interpolation and Boltzmann transport, 2 runs (15 atoms, 9 bands): 4 s (38 irreducible k-points) and 5 s (95 irreducible k-points) on 4 vCPUs (AMD EPYC).", "Together these used 65 vCPU-minutes."]}}